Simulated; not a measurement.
{"formula": "Ba2CaWO6", "space_group": "I4/m", "property": "point defect", "of": {"defect": "Tm on Ca's site"}, "method": {"name": "HSE06 supercell at one k-point, with the atoms held where r²SCAN left them after a search in PBEsol, and corrected for its size, with the 4f electrons of Tm held in the core, as many as Tm³⁺ has", "program": "VASP 6.6.1, with our DFT code for the band gap and the permittivities, and pydefect 0.10.1 for the correction", "known_error": "This sort of defect wasn't checked systematically, but donors' levels deeper than 0.1 eV were 0.3 eV from measured ones on average, and anion vacancies' 0.5 eV; any level at which the 4f shell of Tm gains or loses an electron is missing, and so is any charge that needs one."}, "notes": ["Charges from +1 to −1 were calculated, in a supercell of 60 atoms whose images lie 10.3 Å apart. There, at one mean-value k-point, away from Γ, VASP relaxed ten defect structures with PBEsol, and then, with r²SCAN, the best at each charge that the defect held. A relaxation stops, often at its first step in the second functional, once it is predicted to gain under 4 meV more in the first or 8 meV in the second, and that gain is counted. One that runs out of steps may have up to 50 meV left. The size correction (after Kumagai and Oba) uses a static permittivity of 24 to 27 by axis.", "Only the nearest neighbours are listed, so longer bonds may be left out.", "In such a compound of W, HSE06's gap may be too wide as well as too narrow, and the levels' depths err with it.", "The remaining notes are on the crystal's structure and ground state.", "In a wide-gap oxide of Ti, V, Nb, Ta, Mo or W, the gap in r²SCAN is typically 0 to 15% below the measured edge of absorption, by our tests."], "caution": "Some of these results are doubtful; see the notes after them.", "values": {"host_band_gap_eV": 4.33, "stable_charges": [1, 0], "further_charges_may_be_stable": true, "transition_levels": [{"charges": "+1/0", "above_valence_band_eV": null, "below_conduction_band_eV": null}]}, "structure": {"cell": {"a": 5.928, "c": 8.44}, "sites": [["Ba", "4d", 0, 0.5, 0.25], ["Ca", "2a", 0, 0, 0], ["W", "2b", 0, 0, 0.5], ["O", "4e", 0, 0, 0.2716], ["O", "8h", 0.2442, 0.2998, 0]], "relaxed_in": "r²SCAN", "starting_structure": "a measured one from the Crystallography Open Database"}, "ground_state": {"method": "r²SCAN", "program": "our DFT code", "energy_above_hull_meV_per_atom": 0, "magnetic_order": "none"}, "notes_on_the_results": {"notes": ["VASP then ran HSE06 on two of the defect's structures and on the perfect cell, with the atoms held. Those are the states that were stable in r²SCAN or might become so, and the hybrid hasn't tested any other charge. The valence-band top is the perfect cell's highest level, moved by r²SCAN's step from its k-point to the true top, and the gap of 4.3 eV is HSE06's by our DFT code. These values leave out spin–orbit coupling, which narrows the ground state's gap by 0.02 eV.", "As the Fermi level rises through the gap, the defect's charge goes from +1 to 0. (+1/0) isn't settled: at a charge of 0, the study in r²SCAN, with self-interaction taken out, traps its electron, and the hybrid binds it less than that study does, and by under 0.6 eV if at all, on a structure from that study. It isn't known whether the defect can turn negative.", "Counting from the valence-band top, the study from r²SCAN's energies, in the same gap, has (+1/0) at 3.97 eV. That study's energy at a charge of 0 isn't plain r²SCAN's, whose self-interaction tends to spread a carrier. The trapped electron's energy is taken from its orbital, as calculated in the same structure without that carrier.", "At a charge of +1, it has 6 O at 2.21 Å, where Ca had 6 O at 2.29 Å.", "With self-interaction taken out, the study in r²SCAN traps an electron 0.36 eV from the conduction-band bottom, at a charge of 0. Methods can differ by half an eV or more on such a carrier, even on one structure.", "The 4f electrons of Tm are held in the core, so any band edge, level or trapping that they would bring is left out. At a charge of −1 the extra electrons spread widely from each of the search's usual starting structures that settled in PBEsol, whose conduction band lies too low. So four distorted starting structures were relaxed again at a k-point where that band lies 0.09 eV higher. None gave a settled structure with those electrons localised in the gap. A DX centre isn't ruled out.", "These further numbers aren't settled. A state at a charge of 0 isn't counted, since a carrier is bound less than in r²SCAN with its self-interaction taken out. If it is counted, then by HSE06's own states, at +1 and 0, (+1/0) lies 0.12 eV below the conduction-band bottom.", "No starting structure put a second electron into the first one's distortion, so a state with two may lie lower than any here, which would deepen its level or add one."]}, "run_times": {"this_property": ["Our DFT code, HSE06 single point with band energies (10 atoms, 4×4×4 k-mesh, bands at 1 k-point): 28 s on 16 vCPUs (AMD EPYC).", "Our DFT code, r²SCAN single point with band energies (10 atoms, 5×5×5 k-mesh, bands at 4 k-points): 5 s on 4 vCPUs (AMD EPYC).", "Our DFT code, r²SCAN DFPT Γ-point phonons, permittivity and Born charges with their ground state (10 atoms, 4×4×4 k-mesh, further k-points of its own for the field's response): 15 s on 16 vCPUs (AMD EPYC).", "pydefect, finite-size charge corrections, 17 runs: 2 to 3 s each on 4 vCPUs, summing to 35 s.", "Its runs, timed or not, include those on the perfect crystal, and the semilocal search for the defect's structures."]}}